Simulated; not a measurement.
{"formula": "Ba2AuZnN", "space_group": "P2_1/m", "property": "orbital make-up of the electronic states", "method": {"name": "r²SCAN+rVV10, with Löwdin's projections of the states", "program": "our DFT code", "known_error": "In our tests on 61 crystals, our DFT code and VASP agreed within 0.05 eV on a centre and 1 point on a share nine times in ten, but another choice of orbitals often changes a share by 10 to 60% of itself, and typically moves a centre by 0.1 eV, or by 0.3 for an early metal's d and 0.7 for a metal's p."}, "notes": ["Our DFT code projects the states on free atoms' orbitals, made orthogonal by Löwdin's method, and our own script averages over energy, so counts and shares are approximate.", "A shell's centre is the mean energy of the middle 80% of its filled states, over all its element's atoms, and its marks are the means around their 10% and 90% points. Its count includes its share of the bonds, so a formally empty shell has one too.", "What a shell has below the lowest energy that is counted, as in the 2s bands of N, O and F, is left out, so its count can be short.", "In our tests against measurement (in arXiv:1505.05245 and arXiv:2007.11150), r²SCAN put the d states of Zn and Cd 1.6 to 3.2 eV too high.", "Energies are from the Fermi level, and states are counted down to −12 eV, or −17 for Ba 5p and Zn 3d. A shell may have gaps between its marks, so its centre is a mean and needn't be a level. Weight in a distant band can pull a mark far out, and the centre too.", "Densities of states are of both spins, and are converged to about 5%, except beside narrow peaks and in dips. Those at the Fermi level are averaged over about 0.1 eV, so beside a steep edge they take in its tail.", "The empty d shell of Ba is projected on for the shares, and not for the counts.", "The d shell of Ba is wide enough to take in part of the neighbours' states, so its weight at the Fermi level can be too high.", "These states are calculated without spin–orbit coupling, which would split Au 5d and Ba 5p."], "caution": "Some of these results are doubtful; see the notes after them.", "structure": {"cell": {"a": 7.015, "b": 4.376, "c": 8.93, "beta": 109.28}, "sites": [["Ba", "2e", 0.1636, 0.25, 0.3722], ["Ba", "2e", 0.2161, 0.25, 0.969], ["Au", "2e", 0.6529, 0.25, 0.3094], ["Zn", "2e", 0.5418, 0.25, 0.7268], ["N", "2e", 0.8294, 0.25, 0.8283]], "relaxed_in": "r²SCAN+rVV10", "starting_structure": "a calculated one from the Alexandria database"}, "values": {"filled_shells": {"Ba 5p": {"electrons_per_atom": 6.0, "centre_eV": -13.75, "lower_mark_eV": -14.6, "upper_mark_eV": -12.9}, "Au 5d": {"electrons_per_atom": 9.8, "centre_eV": -4.77, "lower_mark_eV": -5.5, "upper_mark_eV": -4.4}, "Zn 3d": {"electrons_per_atom": 10.0, "centre_eV": -7.48, "lower_mark_eV": -7.7, "upper_mark_eV": -6.9}, "N 2p": {"electrons_per_atom": 4.7, "centre_eV": -2.29, "lower_mark_eV": -3.9, "upper_mark_eV": -1.5}}, "states_at_the_fermi_level_per_eV_per_atom": 0.58, "mean_states_per_eV_per_atom_in_ranges_from_the_fermi_level": {"−1.5 to 0 eV": 0.26, "−0.3 to 0 eV": 0.42, "0 to 0.3 eV": 0.55, "0 to 1.5 eV": 0.66}, "shares_at_the_fermi_level_percent": {"Ba 5d": 47, "N 2p": 10, "Au 5d": 2, "Zn 3d": 1, "the rest": 41}, "states_at_the_fermi_level_per_eV_per_atom_of_its_element": {"Ba 5d": 0.68, "Au 5d": 0.044, "Zn 3d": 0.023, "N 2p": 0.3}}, "ground_state": {"method": "r²SCAN+rVV10", "program": "our DFT code", "energy_above_hull_meV_per_atom": 53, "magnetic_order": "none"}, "notes_on_the_results": {"notes": ["Within 1.5 eV of the Fermi level the density of states, per eV and atom and averaged over about 0.1 eV, is highest (0.82) at +0.85 eV. Within 1.5 eV of the Fermi level it is lowest (0.10) at the lower end of that range.", "The rest of the states lies in shells that aren't named, such as most elements' outer s, or in no orbital, as between the atoms. At the Fermi level it is so large that the named shells are a poor description. Most metals' empty p shells aren't projected on, so their neighbours' counts and shares take in part of that weight."]}, "run_times": {"this_property": ["Our DFT code, r²SCAN+rVV10 single point with density of states, 2 runs (10 atoms, 240 k-points, 1,200-point k-mesh for the density of states): 46 to 52 s each on 16 vCPUs (AMD EPYC).", "Of these, the runs added for the analysis of the shells (methods run: r²SCAN+rVV10) used 14 vCPU-minutes.", "Of these, the runs added for the analysis of the Fermi level (methods run: r²SCAN+rVV10) used 12 vCPU-minutes.", "A calculation may also rest on runs that weren't added for it."]}}